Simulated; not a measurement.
{"material": "HfGe₂ on AlN(000-1)", "family": "contacts to nitride semiconductors", "design": {"semiconductor": "AlN", "face": "(000-1)", "contact": "HfGe2"}, "name": "HfGe₂ on AlN(000-1)", "semiconductor": "AlN", "semiconductor_face": "(000-1)", "contact": "HfGe2", "contact_structure": "C49", "contact_space_group": "Cmcm", "spin": "none, so any magnetic order is left out", "terminating_element": null, "segregated_element": null, "method": "Periodic cells of alternating semiconductor and contact, each with two interfaces and its own orientation of the contact, which takes the strain. The learned potential PET-MAD chose each cell's endings and arrangement. Our DFT code then relaxed all but the semiconductor's middle in r²SCAN (PAW, 480 eV). A barrier joins r²SCAN's Fermi level to the bulk's HSE06 band edges through the electrostatic potential in that middle, with spin–orbit coupling in the valence edge. It is the named face's, and the interface energy is the mean of that face's and the opposite one's. The interface energy is against the bulk semiconductor and the strained contact, whose strain energy is the learned potential's, at the chemical potentials given, which are in the middle of any range that is left free, and against the pure element for any added atoms. That with no reservoir has each cell at the potentials that favour it least, of those that the two crystals allow. A relaxation has settled once its forces are under 0.12 eV/Å and the next step promises under 0.03 eV, or once they are under 0.35 eV/Å and two steps have gained under 0.03 eV.", "check_against_measurements": {"summary": "This method failed its comparison with measurements on such contacts. Against published electron barriers of 13 contacts on GaN and AlN, it was 1.16 eV off (root mean square), though studies of n-type and p-type layers differ by more than that among themselves. Within one study, the difference between two contacts was 1.00 eV off, which is worse than the 0.42 eV of predicting none. AlGaN₂, BN, most compounds and interface energies are unchecked. That comparison came before the search was made to favour stoichiometric faces, and a rerun of most of its cases was still worse than predicting none. The calculated gaps of GaN and AlN are 3.15 and 5.61 eV, against a measured 3.43 (Liu et al., MRS Proceedings) and 6.02 (Physical Review B 82, 075208, 2010). So these values are this method's, and aren't known to be a real contact's.", "properties": {}}, "notes": ["with one cell, the barrier is that of the arrangement found, and another search could give a different one", "on this polar face the barrier is rough, as the potential's slope in the semiconductor's middle is followed in a straight line to the face", "every interface is clean and at 0 K; the search lets the outer 3 to 4 Å of each crystal mix, which for a reactive metal can take up most or all of the contact, as that may be only 11 Å thick", "the search is short and can miss the lowest arrangement, and the barriers have no image lowering or band bending", "the k-mesh is shifted to leave out the zone's centre, so states at a band's very edge aren't sampled; a negative barrier means that the Fermi level lies in the band, and its size is rough", "VASP supplied the band edges' small steps from the k-mesh to the true extrema, and the spin–orbit shift", "in choosing the cells, any more or less N than a stoichiometric face has was priced at whichever end of the semiconductor's range of chemical potentials favours it least", "the search could add or remove outer atoms, so the element that meets the contact needn't be the one that usually ends this face"], "electron_barrier_eV": 2.97, "hole_barrier_eV": 2.64, "hse06_band_gap_eV": 5.61, "interface_energy_J_per_m2": 1.58, "interface_energy_with_no_reservoir_J_per_m2": 1.65, "values_are": "means over the cells", "cells_without_a_result": 0, "barrier_standard_error_eV": 0.27, "barrier_standard_error_is": "from the 0.27 eV by which such a contact's cells usually scatter", "chemical_potentials_against_the_elements_eV": {"Al": -1.63, "N": -1.63, "Hf": -0.72, "Ge": -0.36}, "cells": [{"contact_face": "(010)", "contact_strains_percent": [1.0, -2.9], "area_angstrom2": 41.8, "formula": "Al45Ge23Hf12N45", "electron_barrier_eV": 2.97, "hole_barrier_eV": 2.64, "interface_energy_J_per_m2": 1.58, "rough_electron_barrier_at_the_opposite_face_eV": 2.58, "k_mesh": [6, 4, 1], "largest_force_eV_per_angstrom": 0.044, "relaxation_settled": true, "thickest_mixed_layer_angstrom": 0.0, "contact_atoms": 35, "contact_atoms_over_3.6_angstrom_from_the_semiconductors": 24, "structure_from_the_learned_potential": {"lattice_angstrom": [[4.659, 2.69, 0.0], [-6.212, 5.38, 0.0], [0.221, 0.414, 38.043]], "species": ["Ge", "Ge", "Ge", "Hf", "Hf", "Hf", "Ge", "Ge", "Ge", "Ge", "Ge", "Al", "Al", "Al", "Al", "Al", "N", "N", "N", "N", "N", "Al", "Al", "Al", "Al", "Al", "N", "N", "N", "N", "N", "Al", "Al", "Al", "Al", "Al", "N", "N", "N", "N", "N", "Al", "Al", "Al", "Al", "Al", "N", "N", "N", "N", "N", "Al", "Al", "Al", "Al", "Al", "N", "N", "N", "N", "N", "Al", "Al", "Al", "Al", "Al", "N", "N", "N", "N", "N", "Al", "Al", "Al", "Al", "Al", "N", "N", "N", "N", "N", "Al", "Al", "Al", "Al", "Al", "N", "N", "N", "N", "N", "Al", "Al", "Al", "Al", "Al", "N", "N", "N", "N", "N", "Ge", "Hf", "Hf", "Hf", "Ge", "Ge", "Ge", "Ge", "Ge", "Hf", "Hf", "Hf", "Ge", "Ge", "Ge", "Ge", "Ge", "Ge", "Hf", "Hf", "Hf", "Ge", "Ge", "Ge"], "cartesian_positions_angstrom": [[-3.066, 2.717, -15.666], [-2.105, 6.272, -15.456], [0.625, 1.834, -15.422], [2.93, 3.226, -14.992], [-4.418, 4.882, -14.983], [-0.734, 4.06, -14.906], [-1.59, 8.034, -12.819], [1.252, 3.237, -12.793], [-2.676, 4.939, -12.8], [-1.424, 2.422, -12.772], [-0.029, 5.73, -12.772], [-1.557, 8.062, -10.253], [1.532, 2.714, -10.244], [-3.066, 5.361, -10.232], [-1.552, 2.674, -10.224], [0.001, 5.402, -10.222], [-4.642, 6.279, -9.729], [3.102, 3.572, -9.665], [-0.018, 3.603, -9.661], [-3.096, 3.574, -9.646], [-1.55, 6.284, -9.644], [1.557, 0.897, -7.765], [3.106, 3.582, -7.74], [-0.005, 3.589, -7.735], [-1.552, 6.28, -7.732], [-3.105, 3.584, -7.729], [1.55, 2.684, -7.187], [0.007, 0.006, -7.184], [-3.11, 5.382, -7.182], [-1.552, 2.685, -7.175], [-0.001, 5.379, -7.171], [-3.108, 5.381, -5.263], [-1.552, 2.688, -5.26], [0.0, 5.379, -5.258], [0.004, 0.002, -5.265], [1.553, 2.687, -5.266], [1.553, 0.896, -4.687], [-3.105, 3.587, -4.689], [-1.554, 6.277, -4.691], [3.106, 3.584, -4.691], [0.001, 3.584, -4.689], [1.553, 0.897, -2.781], [-3.106, 3.586, -2.781], [-1.553, 6.276, -2.781], [3.106, 3.586, -2.781], [0.0, 3.586, -2.781], [-3.106, 5.38, -2.193], [-1.553, 2.69, -2.193], [0.0, 5.38, -2.193], [0.0, 0.0, -2.193], [1.553, 2.69, -2.193], [-3.106, 5.38, -0.294], [-1.553, 2.69, -0.294], [0.0, 5.38, -0.294], [0.0, 0.0, -0.294], [1.553, 2.69, -0.294], [1.553, 0.897, 0.294], [-3.106, 3.586, 0.294], [-1.553, 6.276, 0.294], [3.106, 3.586, 0.294], [0.0, 3.586, 0.294], [1.553, 0.897, 2.193], [-3.106, 3.586, 2.193], [-1.553, 6.276, 2.193], [3.106, 3.586, 2.193], [0.0, 3.586, 2.193], [-3.106, 5.38, 2.781], [-1.553, 2.69, 2.781], [0.0, 5.38, 2.781], [0.0, 0.0, 2.781], [1.553, 2.69, 2.781], [-3.102, 5.374, 4.672], [-1.557, 2.696, 4.677], [-0.002, 5.385, 4.672], [0.004, -0.008, 4.677], [1.556, 2.691, 4.681], [1.562, 0.884, 5.264], [-3.118, 3.59, 5.301], [-1.556, 6.263, 5.301], [3.117, 3.593, 5.262], [-0.006, 3.6, 5.264], [3.124, 3.598, 7.146], [-0.01, 3.61, 7.146], [-4.643, 6.256, 7.146], [-1.554, 6.254, 7.203], [-3.126, 3.596, 7.204], [1.55, 2.687, 7.65], [-1.533, 8.053, 7.745], [-1.557, 2.716, 7.748], [-0.003, 5.374, 7.869], [-3.111, 5.379, 7.872], [1.554, 2.689, 9.486], [-6.179, 5.394, 9.618], [-1.524, 2.71, 9.624], [0.005, 5.325, 9.788], [-3.15, 5.408, 9.794], [3.098, 3.581, 10.005], [0.059, 3.485, 10.285], [1.492, 0.997, 10.285], [-1.56, 6.316, 10.406], [-3.08, 3.557, 10.412], [3.027, 3.531, 11.989], [0.689, 2.186, 12.192], [-1.75, 6.697, 12.495], [-2.871, 3.168, 12.501], [-0.534, 4.43, 13.16], [-4.107, 5.434, 13.163], [0.113, 0.459, 14.661], [1.426, 3.996, 14.665], [-2.329, 4.92, 14.95], [-0.005, 6.264, 15.603], [-0.975, 2.707, 15.617], [2.518, 1.748, 15.62], [-0.506, 4.478, 17.772], [3.107, 3.576, 17.759], [-4.158, 5.363, 17.774], [0.775, 2.233, 17.768], [-1.821, 6.718, 17.753], [-2.846, 3.122, 17.753], [1.311, 4.038, 19.929], [0.25, 0.435, 19.926], [-2.346, 4.906, 19.915], [-0.987, 2.688, 20.699], [2.579, 1.777, 20.714], [-0.046, 6.26, 20.691]]}, "structure_relaxed_in_r2scan": {"lattice_angstrom": [[4.659, 2.69, 0.0], [-6.212, 5.38, 0.0], [0.183, 0.435, 38.105]], "species": ["Ge", "Ge", "Ge", "Hf", "Hf", "Hf", "Ge", "Ge", "Ge", "Ge", "Ge", "Al", "Al", "Al", "Al", "Al", "N", "N", "N", "N", "N", "Al", "Al", "Al", "Al", "Al", "N", "N", "N", "N", "N", "Al", "Al", "Al", "Al", "Al", "N", "N", "N", "N", "N", "Al", "Al", "Al", "Al", "Al", "N", "N", "N", "N", "N", "Al", "Al", "Al", "Al", "Al", "N", "N", "N", "N", "N", "Al", "Al", "Al", "Al", "Al", "N", "N", "N", "N", "N", "Al", "Al", "Al", "Al", "Al", "N", "N", "N", "N", "N", "Al", "Al", "Al", "Al", "Al", "N", "N", "N", "N", "N", "Al", "Al", "Al", "Al", "Al", "N", "N", "N", "N", "N", "Ge", "Hf", "Hf", "Hf", "Ge", "Ge", "Ge", "Ge", "Ge", "Hf", "Hf", "Hf", "Ge", "Ge", "Ge", "Ge", "Ge", "Ge", "Hf", "Hf", "Hf", "Ge", "Ge", "Ge"], "cartesian_positions_angstrom": [[-3.023, 2.708, -15.628], [-2.062, 6.247, -15.606], [0.654, 1.824, -15.561], [2.967, 3.19, -14.979], [-4.386, 4.885, -14.955], [-0.691, 4.048, -14.909], [-1.621, 7.955, -12.809], [1.338, 3.228, -12.804], [-2.73, 5.029, -12.796], [-1.298, 2.437, -12.772], [-0.104, 5.691, -12.764], [-1.564, 8.065, -10.274], [1.538, 2.725, -10.284], [-3.075, 5.36, -10.272], [-1.55, 2.676, -10.242], [-0.005, 5.403, -10.237], [-4.649, 6.285, -9.729], [3.102, 3.579, -9.652], [-0.016, 3.603, -9.657], [-3.099, 3.574, -9.645], [-1.556, 6.285, -9.638], [1.554, 0.901, -7.79], [3.104, 3.584, -7.756], [-0.005, 3.59, -7.753], [-1.556, 6.28, -7.748], [-3.107, 3.584, -7.747], [1.55, 2.686, -7.178], [0.006, 0.008, -7.176], [-3.114, 5.383, -7.176], [-1.554, 2.688, -7.165], [-0.004, 5.38, -7.163], [-3.111, 5.382, -5.271], [-1.554, 2.689, -5.266], [-0.002, 5.38, -5.265], [0.003, 0.003, -5.272], [1.552, 2.687, -5.273], [1.552, 0.898, -4.68], [-3.107, 3.589, -4.682], [-1.556, 6.278, -4.684], [3.105, 3.585, -4.684], [0.0, 3.586, -4.682], [1.553, 0.897, -2.781], [-3.106, 3.586, -2.781], [-1.553, 6.276, -2.781], [3.106, 3.586, -2.781], [0.0, 3.586, -2.781], [-3.106, 5.38, -2.193], [-1.553, 2.69, -2.193], [0.0, 5.38, -2.193], [0.0, 0.0, -2.193], [1.553, 2.69, -2.193], [-3.106, 5.38, -0.294], [-1.553, 2.69, -0.294], [0.0, 5.38, -0.294], [0.0, 0.0, -0.294], [1.553, 2.69, -0.294], [1.553, 0.897, 0.294], [-3.106, 3.586, 0.294], [-1.553, 6.276, 0.294], [3.106, 3.586, 0.294], [0.0, 3.586, 0.294], [1.553, 0.897, 2.193], [-3.106, 3.586, 2.193], [-1.553, 6.276, 2.193], [3.106, 3.586, 2.193], [0.0, 3.586, 2.193], [-3.106, 5.38, 2.781], [-1.553, 2.69, 2.781], [0.0, 5.38, 2.781], [0.0, 0.0, 2.781], [1.553, 2.69, 2.781], [-3.103, 5.374, 4.675], [-1.558, 2.694, 4.686], [-0.004, 5.385, 4.675], [0.002, -0.007, 4.686], [1.556, 2.691, 4.691], [1.563, 0.884, 5.255], [-3.12, 3.59, 5.287], [-1.557, 6.262, 5.288], [3.117, 3.592, 5.261], [-0.006, 3.6, 5.254], [3.121, 3.594, 7.166], [-0.01, 3.608, 7.147], [-4.643, 6.256, 7.149], [-1.553, 6.253, 7.199], [-3.126, 3.598, 7.198], [1.542, 2.683, 7.638], [-1.529, 8.048, 7.724], [-1.561, 2.72, 7.723], [-0.0, 5.376, 7.842], [-3.107, 5.379, 7.847], [1.542, 2.685, 9.497], [-6.174, 5.402, 9.618], [-1.519, 2.71, 9.617], [0.001, 5.316, 9.783], [-3.155, 5.412, 9.791], [3.096, 3.581, 9.929], [0.047, 3.491, 10.257], [1.5, 0.988, 10.258], [-1.554, 6.315, 10.384], [-3.082, 3.558, 10.388], [3.041, 3.538, 11.906], [0.715, 2.193, 12.246], [-1.748, 6.693, 12.46], [-2.874, 3.179, 12.46], [-0.526, 4.427, 13.199], [-4.108, 5.435, 13.199], [0.162, 0.47, 14.71], [1.384, 3.996, 14.72], [-2.324, 4.93, 14.961], [0.004, 6.274, 15.602], [-0.992, 2.708, 15.609], [2.541, 1.757, 15.614], [-0.522, 4.468, 17.787], [3.103, 3.581, 17.776], [-4.139, 5.379, 17.786], [0.768, 2.232, 17.766], [-1.803, 6.728, 17.761], [-2.853, 3.124, 17.761], [1.29, 4.028, 19.941], [0.255, 0.441, 19.951], [-2.325, 4.922, 19.931], [-1.032, 2.683, 20.727], [2.584, 1.784, 20.681], [-0.001, 6.27, 20.72]]}}], "notes_on_the_results": {"notes": ["the search could add or remove atoms at the chemical potentials given, as if from a reservoir, and the interface energy includes what that gained; had the two crystals been their only source, with pure elements left over, the same cells would give 1.65 J/m², or less if those elements reacted in turn"]}, "run_times": ["structure search with the learned potential PET-MAD (125 atoms): 474 s on 16 vCPUs (Intel Xeon).", "r²SCAN relaxation in our DFT code (125 atoms): 356 s on 16 vCPUs (Intel Xeon).", "r²SCAN single point in our DFT code (125 atoms): 612 s on 16 vCPUs (Intel Xeon)."]}